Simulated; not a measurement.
{"formula": "CdSiAsP", "space_group": "I2_12_12_1", "property": "point defect", "of": {"defect": "O on P's site"}, "method": {"name": "r²SCAN supercell at one k-point, searched from several starting structures in PBEsol, corrected for its size, and set against HSE06's band edges", "program": "VASP 6.6.1, with our DFT code for the band edges and the permittivity, and pydefect 0.10.1 for the correction", "known_error": "Twenty donors' levels were 0.15 eV from measured ones on average, but the seven deeper than 0.1 eV were 0.4 off and the worst 1.4; formation energies were 0.5 eV off for Schottky and Frenkel pairs, nearly all in halides, and a like calculation of neutral oxygen vacancies was 0.8 eV off."}, "notes": ["Charges from +1 to −1 were calculated, in a supercell of 48 atoms whose images lie 10.7 Å apart. There, at one mean-value k-point, away from Γ, VASP relaxed nine defect structures with PBEsol, and then, with r²SCAN, the best at each charge that the defect held. A relaxation stops, often at its first step in the second functional, once it is predicted to gain under 4 meV more in the first or 8 meV in the second, and that gain is counted. One that runs out of steps may have up to 50 meV left. The size correction (after Kumagai and Oba) uses a static permittivity of 12.6 to 13.2 by axis.", "O₂ is taken as no richer than at 1000 K and 1 bar, and all else is at 0 K.", "Only the nearest neighbours are listed, so longer bonds may be left out.", "The remaining notes are on the crystal's structure and ground state.", "The gap in r²SCAN is typically 20 to 30% too narrow, by our tests."], "values": {"host_band_gap_eV": 1.85, "stable_charges": [1, -1], "further_charges_may_be_stable": true, "transition_levels": [{"charges": "+1/-1", "above_valence_band_eV": 1.35, "below_conduction_band_eV": 0.49}], "formation_energy_with_fermi_level_at_valence_band_top_eV": {"+1": 1.1, "0": 2.54, "-1": 3.81}, "formation_energy_with_fermi_level_in_mid_gap_eV": 2.03, "growth_for_these_energies": {"favours_the_defect": "most", "chemical_potentials_from_elements_at_0_K_eV": {"O": -4.53, "P": -0.56}, "in_equilibrium_with": ["the phases into which the crystal would decompose, in its place", "elemental Si", "solid CdSiAs₂ from the Materials Project", "solid Cd₃As₂ from the Materials Project", "solid SiO₂ from the Materials Project"]}, "capture_of_a_carrier": {"charge_before": -1, "captures": "hole", "zero_phonon_line_eV": 1.27, "relaxation_energy_eV": 0.71, "mean_phonon_energy_meV": 16, "huang_rhys_factor": 44.8, "classical_barrier_to_nonradiative_capture_eV": 0.11, "emission_peak_if_radiative_eV": 0.55, "emission_width_at_300_K_eV": 0.46}}, "structure": {"cell": {"a": 5.766, "b": 5.846, "c": 10.705}, "sites": [["Cd", "4c", 0, 0.25, 0.1173], ["Si", "4c", 0, 0.25, 0.6208], ["As", "4a", 0.2884, 0, 0.25], ["P", "4b", 0.25, 0.5485, 0]], "relaxed_in": "r²SCAN", "starting_structure": "a calculated one, made by putting other elements into a structure from the Materials Project or the Crystallography Open Database and relaxing it with the learned potential PET-OMat"}, "ground_state": {"method": "r²SCAN", "program": "our DFT code", "energy_above_hull_meV_per_atom": 6, "magnetic_order": "none"}, "notes_on_the_results": {"notes": ["Aligned by the mean electrostatic potential, HSE06's valence-band top lies 0.25 eV below r²SCAN's, and its conduction-band bottom 0.10 eV above r²SCAN's, whose gap is 1.49 eV with the supercell's settings. Unless it is said below, a deep level stays put while those edges move, so its depth changes by that edge's shift.", "The level (+1/−1) takes more than one electron at once, but there the charge 0 lies 0.09 eV higher, so near that a negative U isn't shown.", "At a charge of +1, it has 2 Si at 1.70 Å, where P had 2 Si at 2.27 Å and 2 Cd at 2.59 Å (of which 2 Cd are now 3.57 to 3.60 Å away), and lies 0.7 Å off the site. At a charge of −1, it has 2 Si at 1.65 to 1.71 Å, where P had 2 Si at 2.27 Å and 2 Cd at 2.59 Å (of which 2 Cd are now 3.18 to 3.51 Å away), and lies 1.0 Å off the site, and one Si atom has moved 0.9 Å towards the defect's site.", "These energies put the crystal 6 meV per atom above its competing phases of other formulas, which is within the functional's error, so it is taken as level with them, which narrows the chemical potentials' range or fixes them.", "At a charge of −1 the defect can capture a hole from the valence-band top, which frees 1.27 eV. The atoms then move, by 10.6 amu^½ Å in mass-weighted distance, and give 0.71 eV to phonons, so the emission peaks at 0.55 eV. Of that relaxation, 0.03 eV is the correction for the cell's size, mostly for the ions' polarisation beyond it. The motion and its forces are only those within the cell. By the forces that set off that motion, the phonons' mean energy is 16 meV, and so the Huang–Rhys factor is 45. That makes the band 0.25 eV wide at half its height in the cold, and 0.46 eV at 300 K. The two states' parabolas cross 0.11 eV up, which is the classical barrier to capture without light. Any error in HSE06's gap passes into these energies. This capture is at the level (0/−1), 1.27 eV above the valence-band top and 0.58 eV below the conduction-band bottom. That isn't among the levels above, since the state at a charge of 0 misses being stable by 0.09 eV where it comes nearest. In that state, with one unpaired electron and 65% of the atoms' spin on two Cd and two As, it has 2 Si at 1.70 Å, where P had 2 Si at 2.27 Å and 2 Cd at 2.59 Å (of which 2 Cd are now 3.12 Å away), and lies 0.8 Å off the site. Stiff modes rule the phonons' mean energy, so the Huang–Rhys factor is a lower bound. In our tests in GaN, this method's emission peaks were 0.15 to 0.9 eV too low."]}, "run_times": {"this_property": ["Our DFT code, r²SCAN single point (8 atoms, 72 k-points): 8 s on 4 vCPUs (AMD EPYC).", "Our DFT code, HSE06 single point with band energies (8 atoms, 75 k-points, bands at 5 k-points): 75 s on 16 vCPUs (AMD EPYC).", "Our DFT code, r²SCAN single point with band energies (8 atoms, 5×5×5 k-mesh, bands at 4 k-points): 13 s on 4 vCPUs (AMD EPYC).", "Our DFT code, r²SCAN DFPT Γ-point phonons, permittivity and Born charges with their ground state (8 atoms, 128 k-points, further k-points of its own for the field's response): 43 s on 16 vCPUs (AMD EPYC).", "pydefect, finite-size charge corrections, 9 runs: 2 to 3 s each on 4 vCPUs, summing to 24 s.", "Its runs, timed or not, include those on the perfect crystal, and any on an element, but not those behind its hull of competing phases."]}}